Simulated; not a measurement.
{"subject": "A step of wet etching: the Sc–N bond of Sc(OH)F(H₂O)–NHSc(OH)₂(H₂O), attacked in water by water, with 3 further water molecules", "context": "The cluster is a free molecule that stands for one site of ScN, with no lattice to hold it. A metal starts with at most four neighbours here, fewer than it has in many solids, and so may react far more easily than its film. Its levels include its uptake of water, which is taken to be fast, so they aren't like for like with a nonmetal's. It can take up only the case's own few waters, which it shares with any second metal, so it may still have too few. The etchant is met in rinses and every aqueous bath. Clusters and etchants are crossed systematically, so this needn't be a workable etch, and one step's rate isn't a film's etch rate.", "cluster_smiles": "[OH][Sc]([OH])(<-[OH2])[NH:2][Sc:1]([OH])(<-[OH2])[F]", "etchant_smiles": "[OH2:3]", "numbered_atoms": "1 is the centre, 2 leaves it, and 3 or an atom like it attacks. Protons on N, O, S and halogens are free to move, so the names are of the starting forms.", "total_charge": 0, "method": {"search": "A learned potential (OrbMol-v2), with a correction for the solvent that we fitted to DFT, searched at random for the complexes, intermediates and saddles, with protons passing directly or by way of the other molecules. It kept only paths on which the named etchant breaks the named bond, though a water may bind the centre too, and which leave the cluster's other bonds whole. So an attack by another of the molecules, on another bond or on a capping group may be faster. It also left out structures with a further bridge to a metal, which can be much lower. Most of that search ran on a quicker network that we taught to copy the potential, which then refined the lowest. A second search tried more of the waters on each metal, and other ways of sharing them and their protons, at the minima and saddles of the likelier paths, and a third did so again at those that then seemed to decide the barrier. DFT converged those that seemed clearly lower, and ωB97M-V chose among them. B3LYP-D4 binds each of a metal's ligands about 10 kJ/mol more weakly than ωB97M-V. That, and its liking for H₃O⁺, were then allowed for in choosing those forms, the paths and the side wells. All structures are closed shells, so no path by way of radicals, or of the solid's own electrons and holes, was searched.", "structures_and_vibrations": "B3LYP-D4 in PySCF, in a C-PCM continuum of water with SMD's radii (but at least 2 Å for metals), then converged the lowest candidates, followed each saddle downhill to both its ends by relaxations in short steps, and gave the vibrations, by differences of its forces. Its basis is def2-SVP on H to F, and def2-TZVP on heavier atoms without the main groups' f functions, with diffuse functions on N, chalcogens and halogens. Every structure, vibration and energy here is from DFT or beyond. ", "energies": "Final energies are single points by PySCF, in the def2-TZVPD basis with density fitting, in SMD's continuum of water at 25 °C, with SMD18's radii for Br and I and at least 2 Å for each metal. Elements past Kr have def2's scalar-relativistic core potentials, and there is no other relativity, no spin–orbit coupling and no counterpoise correction. The second continuum is C-PCM, with 1.2 times the van der Waals radii (1.32 Å for H, and at least 2.4 Å for metals) and no surface tensions. The values in a vacuum are on the same structures. There most ions with two or more negative charges don't bind their last electrons, which only the basis holds in. CCSD(T) is a composite estimate of its basis limit in a vacuum, with ωB97M-V's solvation energy added: Hartree–Fock in quadruple zeta, MP2's correlation extrapolated from triple and quadruple zeta (both by PySCF), and Psi4's DLPNO-CCSD(T) less its local MP2 in triple zeta, with its normal cut-offs, but for a tight one on pairs and looser ones on triples. The bases are jun-cc-pV(n+d)Z for H, B to F and Al to Cl, cc-pwCVnZ for the d block, and aug-cc-pwCVnZ less its highest diffuse shell for the heavier p block, with core potentials from Cu on. The d block's outer cores and the heavier p block's d shells are correlated, and other cores are frozen. On 14 small reactions of ours, the local approximation was 0.014 eV (0.6% of their mean size) from canonical CCSD(T) on average, and at most 0.04 eV (3%), and bound every complex a little too weakly.", "charges_and_bond_orders": "Charges, Wiberg's bond orders (both in intrinsic atomic orbitals) and frontier levels are ωB97M-V's in SMD. Atoms are numbered by their lines in that point's own structure, and angles are in degrees.", "free_energies": "A free energy adds to each method's energy the zero-point and thermal terms of a rigid rotor and harmonic oscillator, with Grimme's free-rotor entropy for soft modes, at 1 mol/L. Each state is the lowest arrangement that was found for it, with no symmetry number or entropy of conformers, so values are for one bond. Changes of conformer and of hydrogen bonds, the moves of protons away from an intermediate's centre or within the reactants' and products' complexes, and a metal's uptake of water are all taken to be fast.", "barriers_and_rates": "The barrier is the largest rise in free energy along the path, from the separate reactants, their complex, or any intermediate that is reached before that rise's top. B3LYP-D4, with estimated thermal terms, judges which minima off the path are so reached. But where such a minimum seemed deep enough to raise the barrier, and its way in lay within about 30 kJ/mol of that top, ωB97M-V at 25 °C settles it for all methods. Every method's barrier is along the path that is lowest by ωB97M-V, which needn't be its own lowest. Rates are Eyring's, with no tunnelling or recrossing. The continuum is that of pure water at 25 °C at every temperature, which is a rough stand-in for a hot or concentrated bath, and its own entropy is counted in the energy. Bringing molecules together costs a gas's entropy here, so a barrier from the separate reactants probably grows too fast with temperature, by roughly 15 kJ/mol in 100 K, and these rates give no reliable activation energy."}, "known_errors": "These calculations missed their check against measurements, in every method. On 31 measured rates of molecules in water, ωB97M-V's barriers are 13 kJ/mol (17%) off on average, which is over a hundredfold in rate. It orders 49 of 53 clearly different pairs of molecules' rates rightly, but its differences are about as far off as the measured ones are large. Against 19 etch rates of Si, Ge and their compounds, each taken as one site's barrier, it's 27 kJ/mol (30%) off, and orders only 16 of 21 clear pairs rightly, so it doesn't predict selectivities. Its 22 activation energies are 30 kJ/mol (51%) too low on average. No molecule tested an oxidation, fluoride's attack on Si, or any bond of Si or Ge but Si–O, and nothing tested HfO₂, ZrO₂, a low-k film or any III–V compound but AlN. For metals, ωB97M-V's barriers are 15 kJ/mol (29%) too low on average for eight exchanges on dissolved Al and Ga. Against nine etch rates of metals' oxides they are 44 (54%) too low, and order only 8 of 14 clear pairs rightly. In our own tests, three new searches in place of the one, with an earlier and less thorough way of following them up, moved 102 barriers by 4 kJ/mol (6%) on average, 13 of them by over 10, and by at most 26. Converging and vibrating the structures again in a triple-zeta basis on every atom moved 21 smaller cases' barriers by 1.2 kJ/mol (1.4%) on average, and by at most 4. The forces leave out the grid's response. Adding it, on a finer grid, moved 34 structures' free energies by 0.3 kJ/mol on average (0.4% of a typical barrier), and by at most 3.", "separate_reactants": {"about": "The zero of every level is the cluster alone at 1 mol/L, and the etchant together with its waters at 13.8 mol/L, which is pure water's 55.3 shared among such clusters, each in the continuum. The cluster's form has NH₂(Sc)(Sc) and OH(Sc) in place of the named form's NH(Sc)(Sc) and OH₂(Sc), since none was found that is clearly lower by ωB97M-V. Its metal has taken up no more water there, so the other levels include any that it then binds.", "cluster": {"centre": "Sc6", "centre's_charge": 1.5, "centre's_neighbours": [{"atoms": "Sc6–N5", "group": "NH₂(Sc), which leaves", "length_ang": 2.169, "bond_order": 0.47, "charge": -1.04, "hydrogen_bonds_accepted": 0}, {"atoms": "Sc6–O7", "group": "OH", "length_ang": 1.941, "bond_order": 0.81, "charge": -0.92, "hydrogen_bonds_accepted": 0, "angle_from_the_leaving_atom": 107}, {"atoms": "Sc6–O8", "group": "OH", "length_ang": 2.007, "bond_order": 0.61, "charge": -0.88, "hydrogen_bonds_accepted": 1, "angle_from_the_leaving_atom": 104}, {"atoms": "Sc6–F9", "group": "F", "length_ang": 1.923, "bond_order": 0.66, "charge": -0.62, "hydrogen_bonds_accepted": 0, "angle_from_the_leaving_atom": 109}], "highest_filled_eV": -10.675, "lowest_empty_eV": 0.479}, "etchant_with_its_waters": {"molecules": "4 H₂O", "highest_filled_eV": -11.552}}, "mechanism": "hydrolysis, in which the metal's uptake of water isn't counted as a step of its own", "lowest_path_found": [{"point": "the reactants' complex", "molecules": "Sc₂H₁₆NO₉F", "free_energy_at_25_C_kJ_per_mol": {"ωB97M-V": -81.6, "PBE0-D3(BJ)": -52.5, "r²SCAN-D4": -73.3, "LC-ωPBE-D3(BJ)": -67.8, "ωB97M-V in C-PCM": -101.3}, "energy_without_thermal_terms_by_ωB97M-V_kJ_per_mol": -135.5, "centre": "Sc6", "centre's_charge": 1.36, "centre's_neighbours": [{"atoms": "Sc6–N5", "group": "NH₂(Sc), which leaves", "length_ang": 2.201, "bond_order": 0.47, "charge": -1.0, "hydrogen_bonds_accepted": 0}, {"atoms": "Sc6–O7", "group": "OH₂", "length_ang": 2.307, "bond_order": 0.26, "charge": -0.71, "hydrogen_bonds_accepted": 0, "angle_from_the_leaving_atom": 89}, {"atoms": "Sc6–O8", "group": "OH", "length_ang": 2.036, "bond_order": 0.6, "charge": -0.89, "hydrogen_bonds_accepted": 1, "angle_from_the_leaving_atom": 92}, {"atoms": "Sc6–F9", "group": "F", "length_ang": 1.974, "bond_order": 0.58, "charge": -0.65, "hydrogen_bonds_accepted": 0, "angle_from_the_leaving_atom": 98}, {"atoms": "Sc6–O11", "group": "OH₂", "length_ang": 2.314, "bond_order": 0.26, "charge": -0.71, "hydrogen_bonds_accepted": 0, "angle_from_the_leaving_atom": 173}, {"atoms": "Sc6–O13", "group": "OH", "length_ang": 2.055, "bond_order": 0.54, "charge": -0.9, "hydrogen_bonds_accepted": 1, "angle_from_the_leaving_atom": 96}]}, {"point": "saddle 1", "what": "Between the two ends of its descents, Sc6–N5 breaks and H19 moves from O7 to N5.", "unstable_mode_per_cm": "469i", "that_mode_mostly_changes": ["N5–H19", "O7–H19"], "free_energy_at_25_C_kJ_per_mol": {"ωB97M-V": -20.1, "PBE0-D3(BJ)": -5.4, "r²SCAN-D4": -32.1, "LC-ωPBE-D3(BJ)": -11.4, "ωB97M-V in C-PCM": -33.7}, "energy_without_thermal_terms_by_ωB97M-V_kJ_per_mol": -92.5, "centre": "Sc6", "centre's_charge": 1.42, "centre's_neighbours": [{"atoms": "Sc6–N5", "group": "NH₂(Sc), which leaves", "length_ang": 2.813, "bond_order": 0.13, "charge": -0.96, "hydrogen_bonds_accepted": 1}, {"atoms": "Sc6–O7", "group": "OH₂", "length_ang": 2.218, "bond_order": 0.31, "charge": -0.81, "hydrogen_bonds_accepted": 0, "angle_from_the_leaving_atom": 59}, {"atoms": "Sc6–F9", "group": "F", "length_ang": 1.924, "bond_order": 0.68, "charge": -0.6, "hydrogen_bonds_accepted": 0, "angle_from_the_leaving_atom": 149}, {"atoms": "Sc6–O11", "group": "OH₂", "length_ang": 2.225, "bond_order": 0.31, "charge": -0.75, "hydrogen_bonds_accepted": 0, "angle_from_the_leaving_atom": 70}, {"atoms": "Sc6–O12", "group": "OH", "length_ang": 2.044, "bond_order": 0.57, "charge": -0.89, "hydrogen_bonds_accepted": 1, "angle_from_the_leaving_atom": 115}, {"atoms": "Sc6–O13", "group": "OH", "length_ang": 2.018, "bond_order": 0.62, "charge": -0.89, "hydrogen_bonds_accepted": 1, "angle_from_the_leaving_atom": 75}], "other_changing_bonds": [{"atoms": "N5–H19", "length_ang": 1.45, "bond_order": 0.3}, {"atoms": "O7–H19", "length_ang": 1.105, "bond_order": 0.53}]}, {"point": "the products' complex", "molecules": "ScH₈O₅F + ScH₈NO₄", "free_energy_at_25_C_kJ_per_mol": {"ωB97M-V": -138.1, "PBE0-D3(BJ)": -119.0, "r²SCAN-D4": -138.7, "LC-ωPBE-D3(BJ)": -130.5, "ωB97M-V in C-PCM": -164.3}, "energy_without_thermal_terms_by_ωB97M-V_kJ_per_mol": -192.6, "centre": "Sc6", "centre's_charge": 1.36, "centre's_neighbours": [{"atoms": "Sc6–N5", "group": "NH₃(Sc), which leaves", "length_ang": 6.336, "bond_order": 0, "charge": -0.81, "hydrogen_bonds_accepted": 0}, {"atoms": "Sc6–O7", "group": "OH", "length_ang": 1.996, "bond_order": 0.72, "charge": -0.95, "hydrogen_bonds_accepted": 0}, {"atoms": "Sc6–O8", "group": "OH₂", "length_ang": 2.218, "bond_order": 0.31, "charge": -0.75, "hydrogen_bonds_accepted": 0}, {"atoms": "Sc6–F9", "group": "F", "length_ang": 1.959, "bond_order": 0.6, "charge": -0.65, "hydrogen_bonds_accepted": 0}, {"atoms": "Sc6–O10", "group": "OH₂", "length_ang": 2.307, "bond_order": 0.25, "charge": -0.72, "hydrogen_bonds_accepted": 0}, {"atoms": "Sc6–O11", "group": "OH", "length_ang": 2.04, "bond_order": 0.58, "charge": -0.87, "hydrogen_bonds_accepted": 1}, {"atoms": "Sc6–O13", "group": "OH₂", "length_ang": 2.24, "bond_order": 0.3, "charge": -0.75, "hydrogen_bonds_accepted": 0}]}], "barrier": {"at_25_C_kJ_per_mol": {"ωB97M-V": 61.5, "PBE0-D3(BJ)": 47.1, "r²SCAN-D4": 41.3, "LC-ωPBE-D3(BJ)": 56.4, "ωB97M-V in C-PCM": 67.6}, "range_over_the_methods_kJ_per_mol": 26.3, "that_range_as_percent_of_ωB97M-V's_barrier": 43, "by_ωB97M-V_it_runs": "from the reactants' complex to saddle 1", "its_parts_by_ωB97M-V_kJ_per_mol": {"energy_in_a_vacuum": 27.3, "the_continuum": 15.7, "zero_point_energy": 5.1, "thermal_enthalpy": -11.4, "minus_T_times_entropy": 24.8}, "the_same_rise_by_the_structures'_B3LYP-D4_kJ_per_mol": 54.1}, "rates": [{"celsius": 25, "barrier_by_ωB97M-V_kJ_per_mol": 61.5, "log10_of_the_rate_per_second_in_pure_water": {"ωB97M-V": 2.0, "PBE0-D3(BJ)": 4.5, "r²SCAN-D4": 5.6, "LC-ωPBE-D3(BJ)": 2.9, "ωB97M-V in C-PCM": 1.0}}, {"celsius": 80, "barrier_by_ωB97M-V_kJ_per_mol": 65.5, "log10_of_the_rate_per_second_in_pure_water": {"ωB97M-V": 3.2, "PBE0-D3(BJ)": 5.3, "r²SCAN-D4": 6.2, "LC-ωPBE-D3(BJ)": 3.9, "ωB97M-V in C-PCM": 2.3}}, {"celsius": 160, "barrier_by_ωB97M-V_kJ_per_mol": 71.7, "log10_of_the_rate_per_second_in_pure_water": {"ωB97M-V": 4.3, "PBE0-D3(BJ)": 6.0, "r²SCAN-D4": 6.7, "LC-ωPBE-D3(BJ)": 4.9, "ωB97M-V in C-PCM": 3.6}}], "net_reaction": {"about": "That bond's reaction with the neutral reagent, between separate molecules in the continuum with no explicit water, each at 1 mol/L but for water, which is pure. The form of [OH][Sc]([OH])(<-[OH2])[NH][Sc]([OH])(<-[OH2])[F] that is used has NH₂(Sc)(Sc) and OH(Sc) in place of the named form's NH(Sc)(Sc) and OH₂(Sc), since none was found that is clearly lower by ωB97M-V. The form of [NH2][Sc]([OH])([OH])<-[OH2] that is used has NH₃(Sc) and OH(Sc) in place of the named form's NH₂(Sc) and OH₂(Sc), since none was found that is clearly lower by ωB97M-V. Against eight measured equilibria, ωB97M-V's net reactions are 28 kJ/mol (109%) too favourable for the four in which HF replaces a borate's OH, and 6 (47%) off on average for the rest.", "smiles": "O + [OH][Sc]([OH])(<-[OH2])[NH][Sc]([OH])(<-[OH2])[F] >> [NH2][Sc]([OH])([OH])<-[OH2] + [OH][Sc]([OH])(<-[OH2])[F]", "free_energy_at_25_C_kJ_per_mol": {"ωB97M-V": -49.1, "PBE0-D3(BJ)": -41.5, "r²SCAN-D4": -46.7, "LC-ωPBE-D3(BJ)": -46.0, "CCSD(T)": -46.9, "ωB97M-V in C-PCM": -46.1}, "energy_without_thermal_terms_by_ωB97M-V_kJ_per_mol": -22.8}, "starts_in_the_search": 11256, "series": ["M(OH)F(H₂O)–NHM(OH)₂(H₂O), in which what changes is the element M", "Sc(OH)F(H₂O)–NHSc(OH)₂(H₂O) with each etchant"], "structures_ang": {"the separate cluster": ["O 1.327 1.526 -0.744", "Sc -0.676 1.460 -0.039", "O -0.676 1.663 1.877", "O -1.820 2.627 -1.067", "N -1.142 -0.612 -0.414", "Sc 0.516 -1.972 -0.096", "O 0.380 -2.625 1.726", "O 2.148 -0.828 -0.343", "F 0.435 -3.358 -1.425", "H 1.531 1.845 -1.637", "H -1.062 2.280 2.512", "H -2.360 3.394 -0.833", "H -1.482 -0.716 -1.378", "H -1.925 -0.901 0.185", "H 0.114 -3.496 2.053", "H 1.775 0.596 -0.621", "H 2.917 -0.884 0.242"], "the reactants' complex": ["O -0.468 3.329 1.037", "Sc -1.143 1.597 0.315", "O 0.309 1.677 -1.411", "O -1.953 -0.116 -0.886", "N 0.282 0.214 1.278", "Sc 1.425 -1.325 0.195", "O 0.427 -2.926 1.523", "O 2.277 0.060 -1.030", "F 2.893 -1.529 1.500", "O -2.404 2.779 -1.219", "O 2.503 -3.119 -0.792", "O -2.686 1.362 1.563", "O -0.075 -1.813 -1.123", "H 0.247 3.837 0.631", "H 1.146 1.103 -1.302", "H -1.244 -0.857 -1.011", "H -2.729 -0.544 -0.496", "H 0.978 0.808 1.742", "H 0.641 -2.937 2.469", "H 3.088 0.505 -0.748", "H 0.597 2.547 -1.724", "H -3.038 2.256 -1.736", "H -2.917 3.518 -0.854", "H 2.367 -3.251 -1.743", "H -0.538 -3.013 1.472", "H -2.869 1.992 2.274", "H -0.217 -0.243 2.047", "H -0.360 -2.714 -1.319", "H 3.460 -3.194 -0.652"], "saddle 1": ["O 2.035 -1.168 -2.295", "Sc 1.178 -0.004 -0.945", "O -0.183 1.139 -1.951", "O 1.911 -0.958 0.955", "N -0.461 -1.470 -0.634", "Sc -1.824 -0.110 1.416", "O -2.618 -2.006 0.585", "O 3.121 1.188 -1.206", "F -3.361 0.029 2.565", "O 1.093 1.700 0.517", "O -2.346 0.780 -0.555", "O -1.061 1.730 1.878", "O -0.299 -1.051 2.344", "H 2.882 -1.003 -2.729", "H -3.393 -1.943 0.006", "H 2.255 -1.859 0.857", "H 1.098 -1.033 1.565", "H 0.056 -2.334 -0.444", "H -1.717 -1.891 -0.045", "H 3.673 1.086 -1.996", "H -0.375 0.888 -2.866", "H 3.152 2.128 -0.971", "H 1.820 1.710 1.158", "H -1.525 0.957 -1.144", "H -1.589 2.514 1.670", "H 0.233 1.773 1.076", "H -0.784 -1.563 -1.603", "H -0.159 -0.857 3.282", "H -2.811 1.629 -0.491"], "the products' complex": ["O -1.033 3.970 0.652", "Sc -0.461 2.206 -0.028", "O -1.727 0.875 -0.854", "O -0.743 1.311 1.938", "N -0.192 3.128 -2.137", "Sc 0.408 -2.408 0.887", "O 2.085 -3.316 1.479", "O 1.512 -0.958 -0.378", "F -0.804 -3.765 1.613", "O 0.538 -3.587 -1.093", "O 0.238 -0.977 2.331", "O 1.452 1.603 -0.033", "O -1.394 -1.582 -0.155", "H -1.365 4.704 0.116", "H -2.083 0.954 -1.750", "H 0.942 -4.469 -1.046", "H -0.349 0.365 2.124", "H 0.157 2.448 -2.818", "H 2.957 -2.947 1.286", "H 1.515 0.050 -0.234", "H 0.476 3.903 -2.134", "H -0.291 -3.705 -1.583", "H 1.588 -1.109 -1.331", "H 0.900 -0.950 3.035", "H 2.142 1.924 0.563", "H -1.531 -0.613 -0.445", "H -1.065 3.500 -2.521", "H -2.254 -1.899 0.158", "H -1.617 1.345 2.356"]}, "run_times": ["search by a learned potential (OrbMol-v2) plus a model of solvation (29 atoms): 787 s on 32 vCPUs (AMD EPYC).", "convergence of saddles, with the descents to their ends, by B3LYP-D4 in C-PCM water, in PySCF, 2 runs (29 atoms): 790 to 1,350 s each on 16 vCPUs (AMD EPYC, Intel Xeon).", "relaxation of the lowest candidates by B3LYP-D4 in C-PCM water, in PySCF, 4 runs (29 atoms): 565 to 665 s each on 16 vCPUs (AMD EPYC, Intel Xeon).", "search by a learned potential (OrbMol-v2) plus a model of solvation, 10 runs (11 to 29 atoms): 44 to 1,021 s each on 16 vCPUs (AMD EPYC, Intel Xeon).", "vibrations by B3LYP-D4 in C-PCM water, in PySCF, 3 runs (29 atoms): 658 to 1,011 s each on 32 vCPUs (AMD EPYC, Intel Xeon).", "def2-TZVPD single points in PySCF, in four functionals in SMD water, and in ωB97M-V also in C-PCM and a vacuum, 6 runs (29 atoms): 869 to 1,244 s each on 8 vCPUs (AMD EPYC, Intel Xeon).", "relaxation of the lowest candidates by B3LYP-D4 in C-PCM water, in PySCF (17 atoms): 390 s on 8 vCPUs (AMD EPYC).", "vibrations by B3LYP-D4 in C-PCM water, in PySCF (17 atoms): 359 s on 16 vCPUs (AMD EPYC).", "relaxation of the lowest candidates by B3LYP-D4 in C-PCM water, in PySCF, 4 runs (3 to 12 atoms): 17 to 139 s each on 4 vCPUs (AMD EPYC).", "vibrations by B3LYP-D4 in C-PCM water, in PySCF, 4 runs (3 to 12 atoms): 7 to 235 s each on 4 vCPUs (AMD EPYC, Intel Xeon).", "search by a learned potential (OrbMol-v2) plus a model of solvation, 2 runs (3 to 9 atoms): 10 to 259 s each on 4 vCPUs (AMD EPYC).", "def2-TZVPD single points in PySCF, in four functionals in SMD water, and in ωB97M-V also in C-PCM and a vacuum, 5 runs (3 to 17 atoms): 18 to 539 s each on 4 vCPUs (AMD EPYC)."]}